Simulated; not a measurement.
{"step": "a step that breaks Si251–H291 and O290–H292 and forms Si251–H292 and O290–H291, which the search gave in place of Si–Si + H₂O → Si–OH + H–Si", "site": "a vacancy of O", "place": "2.6 Å into the amorphous SiO₂ from interface 1, the upper (001) face of Si₀.₇₅Ge₀.₂₅ under SiO₂", "stack": "HfO₂/SiO₂ on Si₀.₇₅Ge₀.₂₅(001)", "model": "The clean cell has 289 atoms and is 10.9 × 10.9 Å in the plane. It repeats 16 Å of Si₀.₇₅Ge₀.₂₅, 6 Å of amorphous SiO₂, 10 Å of amorphous HfO₂ and 6 Å of amorphous SiO₂, with no vacuum. The cell is a periodic stack of 16 Å of Si₀.₇₅Ge₀.₂₅(001), at Si's r²SCAN lattice in the plane, and 10 Å of amorphous HfO₂, of about 9.5 g/cm³, with 6 Å of amorphous SiO₂ between them on each side. The alloy is ordered, and its outermost plane on each face is all Si. The channel's two faces have 24 Si–O and 4 Si–H bonds, and 2 Si–Si between their own atoms. The film has just enough oxygen to close every shell. The learned potentials NEP89 and PET-MAD melted the film and cooled it over about 160 ps, with restraints that kept the faces' chosen bonds, the layers and a small dipole, and kept it from crystallising. It was chosen from several such quenches for a clean gap and a weak field in the channel, in r²SCAN, as HfO₂/SiO₂ on Si(001), whose elements were then changed. r²SCAN made and undid 12 defects in it, to let it settle, and relaxed its atoms and its period. A real interface has many local structures, and this is only one model.", "method": "Plane-wave PAW DFT in our DFT code, with waves that fade out about a cutoff of 510 eV and end at 561, the one k-point (¼, ¼, ¼) and 0.01 eV of Gaussian smearing. A model of springs sketched routes for this step, with its possible partners and the sides from which they meet. PET-MAD and another learned potential followed those, and proposed 8 routes. The meta-GGA r²SCAN took a single point at each one's top, and relaxed the ends of each, with all atoms free in a fixed lattice. It ran a climbing-image nudged elastic band of five inner images on 1 of them. The screened hybrid HSE06 then relaxed that route's ends and band again. The values in the double range-separated hybrid HISS are single points on HSE06's structures. The values in r²SCAN+rVV10 and the GGA RPBE are single points on r²SCAN's structures. The periodic images of each stage's fitted dipole are removed by this study's own model of layered dielectrics. Every functional's start, top and end were solved with a search for lower electronic states. This is one step at one site of one model, and another mechanism can be lower. The energies have no vibrations, tunnelling or temperature.", "known_errors": "Against 10 measured activation energies of H₂'s reaction with dangling bonds and of the H's loss, with zero-point terms, HSE06 was 0.35 eV off on average (16% of their size). That missed our marks, but beat predicting no change between like cases. The others' mean misses were: HISS 0.36 eV (17%), r²SCAN 0.39 eV (18%). At the Si and Ge of a channel, its barriers counted from H₂ in the gas were on average 0.33 eV too low (21%), and its energies to free an H atom 0.48 eV too high (18%). Some of the measured barriers count from H₂ dissolved in the oxide, which could move that first error by 0.1 eV (6%) either way. Those are all in Si, SiGe, SiC or SiO₂, and no other material's, passivant's or step's energy was checked. In 162 cases drawn at random, a wider search from another seed found a top over 0.1 eV lower in r²SCAN for 11, by up to 1.05 eV (65% of its barrier). In 124 cases, VASP's r²SCAN barrier on the same structures differed by 0.01 eV on average (0.9%). A site alone was relaxed once from the clean stack's structure, with no search for lower forms. ", "notes": ["The path was begun for the named step, so a more direct one between these ends can be much lower.", "In HSE06 and r²SCAN the step between the relaxed ends differs from its name, as Si251–H291 also breaks, Si217–Si251 is parted at both ends, O290–H291 also forms and Si217–O290 is bonded at both ends.", "In HSE06 and r²SCAN the molecule has already come apart at the start, which lacks O290–H291."], "conventions": "The reaction energy is the end's less the start's. Each is this route's own local minimum, with the reactants or the products side by side, and their lowest form can lie well under it. Atoms keep their numbers in the clean stack, but for added ones and the site's own H, which follow those, and z runs across the layers. Each near atom is given in one periodic image, so a bond may cross the cell's edge. An IAO charge is an atom's charge in our DFT code's intrinsic atomic orbitals.", "bonds_in_HSE06": {"broken": ["Si251–H291", "O290–H292"], "formed": ["Si251–H292", "O290–H291"]}, "barrier_eV": {"HSE06": 2.99, "HISS": 3.22, "r²SCAN": 3.04, "r²SCAN+rVV10": 2.99, "RPBE": 2.91}, "reverse_barrier_eV": {"HSE06": 2.99, "HISS": 3.23, "r²SCAN": 3.04, "r²SCAN+rVV10": 2.97, "RPBE": 2.93}, "reaction_energy_eV": {"HSE06": 0.0, "HISS": -0.01, "r²SCAN": 0.01, "r²SCAN+rVV10": 0.02, "RPBE": -0.02}, "eV over the neutral site alone and H₂O in the gas": {"start": {"HSE06": -2.68, "HISS": -2.96, "r²SCAN": -2.9, "r²SCAN+rVV10": -3.07, "RPBE": -1.95}, "top": {"HSE06": 0.31, "HISS": 0.25, "r²SCAN": 0.14, "r²SCAN+rVV10": -0.09, "RPBE": 0.96}, "end": {"HSE06": -2.68, "HISS": -2.97, "r²SCAN": -2.9, "r²SCAN+rVV10": -3.05, "RPBE": -1.97}}, "agreement_of_the_functionals": {"spread_of_the_barrier": "0.31 eV, or 10% of HSE06's barrier", "all_give_the_reaction_energy_one_sign": false}, "paths": {"HSE06": {"distance_along_it_angstrom": [0.0, 1.27, 2.38, 4.15, 4.99, 6.71, 8.34], "uncorrected_energy_eV": [0.0, 0.17, 0.11, 2.89, 2.98, 0.37, -0.01], "lengths_angstrom": {"Si217–Si251": [4.12, 4.22, 4.18, 4.01, 4.04, 4.15, 4.21], "Si251–H291": [1.45, 1.47, 1.46, 2.15, 2.49, 2.94, 2.95], "Si251–H292": [3.32, 2.55, 3.29, 3.23, 2.73, 1.46, 1.45], "O290–H291": [2.27, 2.53, 2.25, 1.01, 0.99, 0.97, 0.96], "O290–H292": [0.96, 0.95, 0.97, 1.0, 0.99, 2.0, 2.29]}}, "r²SCAN": {"distance_along_it_angstrom": [0.0, 1.58, 3.18, 4.35, 5.77, 7.11, 8.47], "uncorrected_energy_eV": [0.0, 0.02, 2.43, 3.04, 1.05, 0.04, 0.01], "lengths_angstrom": {"Si217–Si251": [3.96, 4.14, 4.02, 4.05, 4.06, 4.2, 4.16], "Si251–H291": [1.44, 1.46, 1.82, 2.52, 2.86, 3.01, 2.85], "Si251–H292": [3.3, 3.29, 3.23, 2.76, 1.56, 1.46, 1.45], "O290–H291": [2.19, 2.35, 1.18, 0.99, 0.98, 0.97, 0.96], "O290–H292": [0.97, 0.97, 0.99, 0.99, 1.67, 2.36, 2.26]}}}, "hydrogen's_vibrations_in_r²SCAN": {"moving_atoms_with_all_others_held": ["H291", "H292"], "harmonic_modes_per_cm": {"start": [429, 750, 937, 1109, 2390, 3598], "top": ["418i", 658, 837, 1448, 3126, 3244], "end": [346, 775, 820, 965, 2399, 3737]}, "zero_point_energy_to_add_eV": {"barrier": {"H": 0.006, "D": 0.004}, "reverse_barrier": {"H": 0.017, "D": 0.012}, "reaction_energy": {"H": -0.011, "D": -0.007}}}, "rates": {"about": "Estimates as (kT/h) exp(−barrier/kT), with any zero-point term above, and with no entropy or tunnelling. They are for atoms that already lie as at that end, so the supply of a reactant isn't in them. A barrier under 0.15 eV has none, nor has a path with no top between its ends, or an end that is held or that lies over a dip. The isotope ratio is from the harmonic partition functions of the modes above. An error of 0.1 eV is a factor of 18 at 125 °C, and of 6 at 400 °C.", "forward at 125 °C": {"log10_per_second": {"HSE06": -25.0, "HISS": -27.9, "r²SCAN": -25.6, "r²SCAN+rVV10": -25.0, "RPBE": -24.0}, "spread_in_decades": 3.9, "rate_over_that_with_D_for_every_moving_H": 1.1}, "forward at 400 °C": {"log10_per_second": {"HSE06": -9.3, "HISS": -11.0, "r²SCAN": -9.7, "r²SCAN+rVV10": -9.3, "RPBE": -8.7}, "spread_in_decades": 2.3, "rate_over_that_with_D_for_every_moving_H": 1.2}, "reverse at 125 °C": {"log10_per_second": {"HSE06": -25.1, "HISS": -28.2, "r²SCAN": -25.8, "r²SCAN+rVV10": -24.9, "RPBE": -24.4}, "spread_in_decades": 3.8, "rate_over_that_with_D_for_every_moving_H": 1.1}, "reverse at 400 °C": {"log10_per_second": {"HSE06": -9.4, "HISS": -11.2, "r²SCAN": -9.7, "r²SCAN+rVV10": -9.2, "RPBE": -8.9}, "spread_in_decades": 2.3, "rate_over_that_with_D_for_every_moving_H": 1.2}}, "electrons_in_HSE06": {"gap of Si₀.₇₅Ge₀.₂₅, eV": 0.91, "start": {"iao_charges": {"O290": -0.86, "H291": -0.19, "H292": 0.39, "Si251": 1.57, "Si217": 1.81}}, "top": {"iao_charges": {"O290": -0.65, "H291": 0.42, "H292": 0.42, "Si251": 0.83, "Si217": 1.83}, "localised orbitals over the valence edge of Si₀.₇₅Ge₀.₂₅": [{"eV": -0.15, "spin": "both", "filling": 1.0, "largest_shares": {"Si251": 0.35, "O289": 0.06}}]}, "end": {"iao_charges": {"O290": -0.86, "H291": 0.38, "H292": -0.18, "Si251": 1.57, "Si217": 1.81}}}, "ends_in_HSE06": {"start": [{"atom": "O290", "bonds_angstrom": {"H292": 0.965, "Si217": 1.621}, "bond_angles_degrees": [114.1]}, {"atom": "H291", "bonds_angstrom": {"Si251": 1.448}}, {"atom": "H292", "bonds_angstrom": {"O290": 0.965}}, {"atom": "Si251", "bonds_angstrom": {"H291": 1.448, "O289": 1.61, "O105": 1.619, "O220": 1.621}, "bond_angles_degrees": [105.6, 106.7, 108.0, 108.7, 112.0, 115.4]}, {"atom": "Si217", "bonds_angstrom": {"O221": 1.604, "O272": 1.613, "O290": 1.621, "O129": 1.625}, "bond_angles_degrees": [104.7, 106.8, 109.9, 110.5, 112.2, 112.8]}], "end": [{"atom": "O290", "bonds_angstrom": {"H291": 0.962, "Si217": 1.612}, "bond_angles_degrees": [113.0]}, {"atom": "H291", "bonds_angstrom": {"O290": 0.962}}, {"atom": "H292", "bonds_angstrom": {"Si251": 1.45}}, {"atom": "Si251", "bonds_angstrom": {"H292": 1.45, "O289": 1.608, "O220": 1.62, "O105": 1.628}, "bond_angles_degrees": [104.5, 108.2, 108.4, 108.6, 113.3, 113.5]}, {"atom": "Si217", "bonds_angstrom": {"O221": 1.595, "O290": 1.612, "O272": 1.615, "O129": 1.626}, "bond_angles_degrees": [104.8, 108.0, 108.1, 111.0, 111.9, 113.0]}]}, "near_atoms_in_HSE06_angstrom": {"start": {"H292": [0.19, -0.14, -0.03], "O290": [-0.24, 0.63, -0.43], "H291": [-2.41, 0.91, 0.17], "O156": [0.88, -1.4, 1.23], "Si217": [0.4, 2.05, 0.03], "O221": [0.34, 2.19, 1.62], "Si251": [-3.06, -0.06, -0.68], "O105": [-2.3, -0.38, -2.07], "O120": [2.91, -0.5, 0.03], "Si189": [-0.18, -1.61, 2.41], "Si254": [2.43, -1.78, 0.87], "O272": [1.93, 1.99, -0.48], "O262": [-1.45, -2.31, 1.73], "O259": [-0.46, -0.2, 3.24], "Si119": [3.14, 0.94, -0.62], "O129": [-0.4, 3.32, -0.58], "O97": [-0.72, 1.58, -3.04], "O289": [-3.34, -1.4, 0.18], "Hf260": [-0.69, 1.85, 3.2], "O98": [2.0, -1.18, -3.02], "Si94": [-1.79, 0.4, -3.42], "Si138": [-3.08, -2.17, 1.56], "H102": [1.14, 3.29, -2.47], "O220": [-4.49, 0.57, -1.1], "O190": [-2.62, 1.87, 2.61], "Si91": [0.41, 2.66, -3.58], "O169": [-4.19, 2.64, 0.55], "Si175": [-0.66, 4.92, -0.43], "Si282": [-4.03, 2.46, 2.15], "Si160": [-5.11, 1.96, -0.59], "H104": [-5.19, -2.62, -1.99]}, "top, those over 0.1 Å from the start": {"H292": [0.0, 0.0, 0.0], "O290": [0.21, 0.7, -0.66], "H291": [-0.49, 0.65, -1.36], "O156": [0.79, -1.34, 1.22], "Si217": [0.64, 2.23, 0.06], "O221": [0.35, 2.05, 1.59], "Si251": [-2.7, 0.0, -0.4], "O105": [-1.96, -0.37, -1.94], "O120": [2.84, -0.42, 0.08], "Si254": [2.35, -1.71, 0.89], "O272": [2.19, 2.17, -0.34], "Si119": [3.27, 0.97, -0.59], "O129": [-0.23, 3.41, -0.58], "O220": [-4.05, 0.7, -1.13], "O190": [-2.69, 2.02, 2.79], "O169": [-4.12, 2.71, 0.58], "Si160": [-4.9, 1.93, -0.61]}, "end, those over 0.1 Å from the start": {"H292": [-2.32, 0.82, 0.19], "O290": [-0.13, 0.75, -0.51], "H291": [-0.31, 0.76, -1.45], "Si217": [0.46, 2.15, 0.03], "O272": [2.02, 2.12, -0.41], "O129": [-0.32, 3.44, -0.57]}}, "run_times": ["r²SCAN relaxation in our DFT code (289 atoms): 197 s on 16 vCPUs (AMD EPYC).", "r²SCAN single point with a search for lower states in our DFT code, 4 runs (288 to 291 atoms): 242 to 594 s each on 32 vCPUs (AMD EPYC).", "sketches of the reaction's routes from a model of springs: 4 s on 2 vCPUs (AMD EPYC).", "searches for saddles and their ends with a learned potential, and not DFT (291 atoms): 323 s on one shared H100.", "r²SCAN single point in our DFT code, 8 runs (291 atoms): 82 to 162 s each on 16 vCPUs (AMD EPYC, Intel Xeon).", "r²SCAN relaxation of a reaction's end in our DFT code, 16 runs (291 atoms): 228 to 924 s each on 16 vCPUs (AMD EPYC, AMD EPYC 9755, Intel Xeon).", "search of the reaction's routes with the learned potential PET-MAD (291 atoms): 1,243 s on 16 vCPUs (AMD EPYC).", "r²SCAN elastic band in our DFT code (291 atoms): 4,560 s on 32 vCPUs (Intel Xeon).", "r²SCAN single point with a search for lower states in our DFT code (291 atoms): 24 s on one H100.", "r²SCAN relaxation of a reaction's end in our DFT code (288 atoms): 18 s on one H100.", "HSE06 relaxation in our DFT code (289 atoms): 642 s on 32 vCPUs (AMD EPYC).", "HSE06 single point with a search for lower states in our DFT code (289 atoms): 87 s on one H200.", "HSE06 relaxation of a reaction's end in our DFT code, 3 runs (288 to 291 atoms): 31 to 41 s each on one H100.", "HSE06 elastic band in our DFT code (291 atoms): 251 s on one H100.", "HSE06 single point with a search for lower states in our DFT code, 4 runs (288 to 291 atoms): 80 to 81 s each on one H100.", "HISS single point with a search for lower states in our DFT code, 5 runs (288 to 291 atoms): 97 to 105 s each on one H100.", "RPBE single point with a search for lower states in our DFT code, 4 runs (289 to 291 atoms): 91 to 165 s each on 32 vCPUs (AMD EPYC).", "RPBE single point with a search for lower states in our DFT code (288 atoms): 18 s on one H100.", "r²SCAN+rVV10 single point with a search for lower states in our DFT code, 2 runs (288 to 291 atoms): 16 to 33 s each on one H100.", "r²SCAN+rVV10 single point with a search for lower states in our DFT code, 3 runs (289 to 291 atoms): 119 to 451 s each on 32 vCPUs (AMD EPYC).", "r²SCAN displacements of hydrogen in our DFT code, 3 runs (291 atoms): 1,116 to 1,395 s each on 16 vCPUs (AMD EPYC 9755, Intel Xeon, Intel Xeon 6975P-C)."]}